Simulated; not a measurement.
{"formula": "Sr2Nb2O7", "space_group": "C2/m", "property": "Bader charges", "method": {"name": "r²SCAN, with Bader's analysis of the density", "program": "our DFT code", "known_error": "In our tests on over 100 crystals, our DFT code's and VASP's mean charges of an element differed by 0.01 e in the median, and by about 0.3 e at most, in perchlorates, where our DFT code's match a calculation with all the electrons."}, "notes": ["Sites are numbered by element in the order of the structure's list, and are given only where an element's atoms differ by 0.05 e or more.", "A Bader charge is not an oxidation state: in a salt it's usually smaller, and in an alloy it also counts how the atoms share the space.", "Our own script averages the atoms' charges, and gives any maximum of the density on a bond between two like atoms of a non-metal or metalloid to those atoms.", "The remaining notes are on the crystal's structure and ground state.", "In a wide-gap oxide of Ti, V, Nb, Ta, Mo or W, the gap in r²SCAN is typically 0 to 15% below the measured edge of absorption, by our tests."], "values": {"mean_charges_e": {"Sr": 1.66, "Nb": 2.75, "O": -1.26}, "charges_of_unlike_sites_e": {"O1": -1.23, "O2": -1.3, "O3": -1.25}, "mean_basin_volumes_Å3": {"Sr": 17.8, "Nb": 11.2, "O": 19.6}}, "structure": {"cell": {"a": 6.992, "b": 10.256, "c": 5.599, "beta": 102.14}, "sites": [["Sr", "4g", 0, 0.3119, 0], ["Nb", "4i", 0.2475, 0, 0.3981], ["O", "2c", 0, 0, 0.5], ["O", "4i", 0.4282, 0, 0.7006], ["O", "8j", 0.2292, 0.1498, 0.2164]], "relaxed_in": "r²SCAN", "starting_structure": "a calculated one from the Alexandria database"}, "ground_state": {"method": "r²SCAN", "program": "our DFT code", "energy_above_hull_meV_per_atom": 75, "magnetic_order": "none"}, "notes_on_the_results": {"notes": ["The remaining notes are on the crystal's structure and ground state.", "The crystal lies 75 meV per atom above another structure of this formula, a measured one (COD 2106522) in space group Cmc2_1."]}, "run_times": {"this_property": ["Our DFT code, r²SCAN single point with Bader charges (11 atoms, 216 k-points): 16 s on 4 vCPUs (AMD EPYC)."]}}